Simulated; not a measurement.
{"material": "WNi₄ on AlN(0001)", "family": "contacts to nitride semiconductors", "design": {"semiconductor": "AlN", "face": "(0001)", "contact": "WNi4"}, "name": "WNi₄ on AlN(0001)", "semiconductor": "AlN", "semiconductor_face": "(0001)", "contact": "WNi4", "contact_structure": "relaxed from COD 1523560", "contact_space_group": "I4/m", "spin": "none, so any magnetic order is left out", "terminating_element": null, "segregated_element": null, "method": "Periodic cells of alternating semiconductor and contact, each with two interfaces and its own orientation of the contact, which takes the strain. The learned potential PET-MAD chose each cell's endings and arrangement. Our DFT code then relaxed all but the semiconductor's middle in r²SCAN (PAW, 480 eV). A barrier joins r²SCAN's Fermi level to the bulk's HSE06 band edges through the electrostatic potential in that middle, with spin–orbit coupling in the valence edge. It is the named face's, and the interface energy is the mean of that face's and the opposite one's. The interface energy is against the bulk semiconductor and the strained contact, whose strain energy is the learned potential's, at the chemical potentials given, which are in the middle of any range that is left free, and against the pure element for any added atoms. That with no reservoir has each cell at the potentials that favour it least, of those that the two crystals allow. A relaxation has settled once its forces are under 0.12 eV/Å and the next step promises under 0.03 eV, or once they are under 0.35 eV/Å and two steps have gained under 0.03 eV.", "check_against_measurements": {"summary": "This method failed its comparison with measurements on such contacts. Against published electron barriers of 13 contacts on GaN and AlN, it was 1.16 eV off (root mean square), though studies of n-type and p-type layers differ by more than that among themselves. Within one study, the difference between two contacts was 1.00 eV off, which is worse than the 0.42 eV of predicting none. AlGaN₂, BN, most compounds and interface energies are unchecked. That comparison came before the search was made to favour stoichiometric faces, and a rerun of most of its cases was still worse than predicting none. The calculated gaps of GaN and AlN are 3.15 and 5.61 eV, against a measured 3.43 (Liu et al., MRS Proceedings) and 6.02 (Physical Review B 82, 075208, 2010). So these values are this method's, and aren't known to be a real contact's.", "properties": {}}, "notes": ["on this polar face the barrier is rough, as the potential's slope in the semiconductor's middle is followed in a straight line to the face", "every interface is clean and at 0 K; the search lets the outer 3 to 4 Å of each crystal mix, which for a reactive metal can take up most or all of the contact, as that may be only 11 Å thick", "the search is short and can miss the lowest arrangement, and the barriers have no image lowering or band bending", "the k-mesh is shifted to leave out the zone's centre, so states at a band's very edge aren't sampled; a negative barrier means that the Fermi level lies in the band, and its size is rough", "VASP supplied the band edges' small steps from the k-mesh to the true extrema, and the spin–orbit shift", "in choosing the cells, any more or less N than a stoichiometric face has was priced at whichever end of the semiconductor's range of chemical potentials favours it least", "the search could add or remove outer atoms, so the element that meets the contact needn't be the one that usually ends this face"], "electron_barrier_eV": 2.79, "hole_barrier_eV": 2.82, "hse06_band_gap_eV": 5.61, "interface_energy_J_per_m2": 2.64, "interface_energy_with_no_reservoir_J_per_m2": 2.65, "values_are": "means over the cells", "cells_without_a_result": 0, "barrier_standard_error_eV": 0.19, "barrier_standard_error_is": "from the 0.27 eV by which such a contact's cells usually scatter", "chemical_potentials_against_the_elements_eV": {"Al": -1.63, "N": -1.63, "W": -0.15, "Ni": -0.04}, "cells": [{"contact_face": "(101)", "contact_strains_percent": [6.2, -6.8], "area_angstrom2": 75.2, "formula": "Al81N81Ni66W16", "electron_barrier_eV": 2.98, "hole_barrier_eV": 2.63, "interface_energy_J_per_m2": 2.68, "rough_electron_barrier_at_the_opposite_face_eV": 2.74, "k_mesh": [4, 4, 1], "largest_force_eV_per_angstrom": 0.055, "relaxation_settled": true, "thickest_mixed_layer_angstrom": 0.0, "contact_atoms": 82, "contact_atoms_over_3.6_angstrom_from_the_semiconductors": 54, "structure_from_the_learned_potential": {"lattice_angstrom": [[-1.553, 8.069, 0.0], [-9.318, 0.0, 0.0], [2.405, 1.554, 35.384]], "species": ["Ni", "Ni", "Ni", "Ni", "Ni", "Ni", "Ni", "Ni", "Ni", "Ni", "Ni", "W", "W", "W", "W", "Ni", "Ni", "Ni", "Ni", "Ni", "Ni", "N", "N", "N", "N", "N", "N", "N", "N", "N", "Al", "Al", "Al", "Al", "Al", "Al", "Al", "Al", "Al", "N", "N", "N", "N", "N", "N", "N", "N", "N", "Al", "Al", "Al", "Al", "Al", "Al", "Al", "Al", "Al", "N", "N", "N", "N", "N", "N", "N", "N", "N", "Al", "Al", "Al", "Al", "Al", "Al", "Al", "Al", "Al", "N", "N", "N", "N", "N", "N", "N", "N", "N", "Al", "Al", "Al", "Al", "Al", "Al", "Al", "Al", "Al", "N", "N", "N", "N", "N", "N", "N", "N", "N", "Al", "Al", "Al", "Al", "Al", "Al", "Al", "Al", "Al", "N", "N", "N", "N", "N", "N", "N", "N", "N", "Al", "Al", "Al", "Al", "Al", "Al", "Al", "Al", "Al", "N", "N", "N", "N", "N", "N", "N", "N", "N", "Al", "Al", "Al", "Al", "Al", "Al", "Al", "Al", "Al", "N", "N", "N", "N", "N", "N", "N", "N", "N", "Al", "Al", "Al", "Al", "Al", "Al", "Al", "Al", "Al", "N", "N", "N", "N", "N", "N", "N", "N", "N", "Al", "Al", "Al", "Al", "Al", "Al", "Al", "Al", "Al", "Ni", "Ni", "Ni", "Ni", "Ni", "Ni", "Ni", "Ni", "Ni", "Ni", "Ni", "Ni", "Ni", "W", "W", "W", "W", "Ni", "Ni", "Ni", "Ni", "Ni", "Ni", "Ni", "Ni", "Ni", "Ni", "Ni", "Ni", "Ni", "Ni", "Ni", "Ni", "W", "W", "W", "W", "Ni", "Ni", "Ni", "Ni", "Ni", "Ni", "Ni", "Ni", "Ni", "Ni", "Ni", "Ni", "Ni", "Ni", "Ni", "Ni", "W", "W", "W", "W", "Ni", "Ni", "Ni", "Ni"], "cartesian_positions_angstrom": [[-8.754, 0.485, -14.34], [-9.67, 4.44, -14.3], [-4.215, 0.551, -14.153], [-5.164, 4.386, -13.984], [-7.405, 5.47, -13.71], [-1.983, 1.374, -13.614], [-6.505, 1.455, -13.64], [-2.357, 5.582, -13.714], [-4.602, 6.606, -13.328], [-9.492, 6.67, -13.155], [-9.081, 2.4, -13.061], [-2.346, 7.668, -12.486], [-7.173, 7.579, -12.437], [-1.863, 3.341, -12.345], [-7.022, 3.349, -12.314], [-4.63, 2.511, -12.25], [-9.189, 4.7, -11.99], [-3.307, 0.333, -11.891], [-3.63, 4.915, -11.914], [-7.893, 0.647, -11.8], [-6.016, 5.455, -11.816], [-1.623, 8.05, -10.474], [-7.757, 8.021, -10.429], [-1.593, 2.758, -10.36], [-7.672, 2.709, -10.373], [-4.65, 2.686, -10.254], [-9.31, 5.312, -10.186], [-3.125, 5.37, -10.128], [-3.106, 0.035, -10.069], [-6.194, 5.379, -9.977], [-9.333, 1.832, -9.829], [-9.332, 7.108, -9.771], [-6.156, 1.76, -9.715], [-3.115, 1.834, -9.652], [-3.144, 7.153, -9.631], [-1.564, 4.515, -9.608], [-6.195, 7.179, -9.592], [-7.762, 4.486, -9.591], [-4.653, 4.443, -9.57], [-9.316, 1.792, -7.905], [-9.326, 7.183, -7.861], [-6.213, 1.771, -7.818], [-3.094, 1.818, -7.756], [-3.092, 7.175, -7.757], [-1.55, 4.48, -7.738], [-6.23, 7.19, -7.72], [-7.777, 4.462, -7.724], [-4.654, 4.463, -7.692], [-9.31, 0.013, -7.204], [-7.769, 2.666, -7.191], [-1.537, 2.687, -7.172], [-9.32, 5.389, -7.171], [-6.233, -0.002, -7.166], [-3.102, 0.016, -7.167], [-6.215, 5.375, -7.153], [-4.662, 2.672, -7.146], [-3.104, 5.376, -7.141], [-7.779, 8.069, -5.278], [-7.77, 2.676, -5.294], [-9.319, 5.391, -5.28], [-4.655, 8.07, -5.274], [-4.665, 2.676, -5.261], [-6.215, 5.379, -5.262], [0.008, 0.008, -5.304], [-1.539, 2.684, -5.281], [-3.102, 5.38, -5.257], [-9.322, 7.174, -4.67], [-9.314, 1.789, -4.67], [-1.549, 4.483, -4.676], [-6.214, 7.174, -4.679], [-6.218, 1.788, -4.669], [-7.768, 4.48, -4.684], [-3.102, 7.176, -4.679], [-3.102, 1.791, -4.674], [-4.661, 4.48, -4.675], [-9.318, 7.173, -2.781], [-9.318, 1.793, -2.781], [-1.553, 4.483, -2.781], [-6.212, 7.173, -2.781], [-6.212, 1.793, -2.781], [-7.765, 4.483, -2.781], [-3.106, 7.173, -2.781], [-3.106, 1.793, -2.781], [-4.659, 4.483, -2.781], [-7.765, 8.069, -2.193], [-7.765, 2.69, -2.193], [-9.318, 5.38, -2.193], [-4.659, 8.069, -2.193], [-4.659, 2.69, -2.193], [-6.212, 5.38, -2.193], [0.0, 0.0, -2.193], [-1.553, 2.69, -2.193], [-3.106, 5.38, -2.193], [-7.765, 8.069, -0.294], [-7.765, 2.69, -0.294], [-9.318, 5.38, -0.294], [-4.659, 8.069, -0.294], [-4.659, 2.69, -0.294], [-6.212, 5.38, -0.294], [0.0, 0.0, -0.294], [-1.553, 2.69, -0.294], [-3.106, 5.38, -0.294], [-9.318, 7.173, 0.294], [-9.318, 1.793, 0.294], [-1.553, 4.483, 0.294], [-6.212, 7.173, 0.294], [-6.212, 1.793, 0.294], [-7.765, 4.483, 0.294], [-3.106, 7.173, 0.294], [-3.106, 1.793, 0.294], [-4.659, 4.483, 0.294], [-9.318, 7.173, 2.193], [-9.318, 1.793, 2.193], [-1.553, 4.483, 2.193], [-6.212, 7.173, 2.193], [-6.212, 1.793, 2.193], [-7.765, 4.483, 2.193], [-3.106, 7.173, 2.193], [-3.106, 1.793, 2.193], [-4.659, 4.483, 2.193], [-7.765, 8.069, 2.781], [-7.765, 2.69, 2.781], [-9.318, 5.38, 2.781], [-4.659, 8.069, 2.781], [-4.659, 2.69, 2.781], [-6.212, 5.38, 2.781], [0.0, 0.0, 2.781], [-1.553, 2.69, 2.781], [-3.106, 5.38, 2.781], [-7.766, 8.072, 4.694], [-7.765, 2.693, 4.685], [-9.314, 5.38, 4.691], [-4.66, 8.068, 4.686], [-4.661, 2.689, 4.685], [-6.215, 5.379, 4.692], [0.001, 0.003, 4.687], [-1.549, 2.688, 4.682], [-3.107, 5.378, 4.684], [-9.321, 7.173, 5.268], [-9.314, 1.798, 5.27], [-1.553, 4.48, 5.26], [-6.212, 7.172, 5.268], [-6.217, 1.8, 5.269], [-7.765, 4.479, 5.279], [-3.104, 7.172, 5.261], [-3.104, 1.795, 5.258], [-4.66, 4.481, 5.266], [-3.1, 1.797, 7.158], [-1.553, 4.48, 7.159], [-3.101, 7.172, 7.167], [-9.326, 7.176, 7.183], [-4.661, 4.478, 7.176], [-6.21, 7.173, 7.185], [-9.306, 1.802, 7.185], [-6.223, 1.805, 7.184], [-7.765, 4.475, 7.206], [-6.217, 0.01, 7.727], [-3.092, 0.011, 7.73], [-3.102, 5.374, 7.732], [-0.011, 0.014, 7.746], [-9.331, 5.377, 7.743], [-4.653, 2.68, 7.744], [-1.55, 2.693, 7.748], [-6.205, 5.376, 7.756], [-7.768, 2.687, 7.797], [-3.101, 5.361, 9.634], [-6.228, 0.026, 9.641], [-3.078, 0.023, 9.642], [-1.543, 2.688, 9.649], [-0.03, 0.028, 9.676], [-9.357, 5.389, 9.656], [-4.647, 2.641, 9.656], [-6.205, 5.377, 9.668], [-7.78, 2.686, 9.785], [-6.2, 7.247, 10.186], [-9.355, 7.198, 10.197], [-3.101, 7.139, 10.272], [-4.596, 4.42, 10.29], [-7.827, 4.535, 10.293], [-1.569, 4.465, 10.314], [-6.17, 1.772, 10.323], [-3.069, 1.79, 10.302], [-9.396, 1.785, 10.395], [-6.164, 5.531, 11.724], [-7.714, 2.667, 11.935], [-8.383, 6.602, 12.248], [-3.106, 3.071, 12.372], [-10.774, 7.55, 12.525], [-4.127, 7.016, 12.447], [-2.581, 5.266, 12.513], [-5.449, 3.458, 12.592], [-0.715, 3.586, 12.564], [-1.884, 1.06, 12.796], [-6.295, 7.675, 12.766], [-6.82, 0.701, 13.129], [-7.704, 4.571, 13.291], [-4.392, 1.662, 13.808], [-9.026, 1.679, 13.756], [-9.927, 5.657, 13.851], [-5.406, 5.581, 13.968], [-2.933, 6.628, 14.488], [-6.725, 2.703, 14.436], [-1.99, 2.725, 14.474], [-7.615, 6.71, 14.547], [-9.838, 7.772, 15.035], [-5.097, 7.761, 15.021], [-9.075, 3.711, 15.11], [-4.136, 3.813, 14.931], [-6.89, 4.721, 15.724], [-2.01, 4.756, 15.721], [-5.908, 0.738, 15.636], [-1.223, 0.703, 15.574], [-9.063, 5.796, 16.311], [-4.392, 5.753, 16.328], [-8.172, 1.769, 16.234], [-3.496, 1.78, 16.204], [-2.01, 6.837, 16.902], [-6.648, 6.842, 16.886], [-1.203, 2.769, 16.888], [-5.736, 2.879, 16.771], [-8.985, 7.856, 17.477], [-4.263, 7.88, 17.451], [-8.26, 3.8, 17.515], [-3.484, 3.841, 17.488], [-0.318, 0.856, 18.093], [-4.941, 0.889, 18.01], [-1.169, 4.886, 18.145], [-5.905, 4.869, 18.14], [-8.193, 5.884, 18.71], [-3.524, 5.898, 18.744], [-7.202, 1.898, 18.545], [-2.663, 1.874, 18.694], [-10.48, 6.922, 19.415], [-5.712, 6.963, 19.286], [-9.704, 2.91, 19.34], [-4.945, 2.931, 19.244], [-3.374, 8.0, 19.934], [-7.949, 8.009, 19.802], [-2.668, 3.985, 19.946], [-7.441, 3.895, 19.898], [-8.595, 1.022, 20.361], [-4.075, 0.988, 20.471], [-9.754, 4.955, 20.666], [-5.074, 4.907, 20.556]]}, "structure_relaxed_in_r2scan": {"lattice_angstrom": [[-1.553, 8.069, 0.0], [-9.318, 0.0, 0.0], [2.438, 1.503, 35.408]], "species": ["Ni", "Ni", "Ni", "Ni", "Ni", "Ni", "Ni", "Ni", "Ni", "Ni", "Ni", "W", "W", "W", "W", "Ni", "Ni", "Ni", "Ni", "Ni", "Ni", "N", "N", "N", "N", "N", "N", "N", "N", "N", "Al", "Al", "Al", "Al", "Al", "Al", "Al", "Al", "Al", "N", "N", "N", "N", "N", "N", "N", "N", "N", "Al", "Al", "Al", "Al", "Al", "Al", "Al", "Al", "Al", "N", "N", "N", "N", "N", "N", "N", "N", "N", "Al", "Al", "Al", "Al", "Al", "Al", "Al", "Al", "Al", "N", "N", "N", "N", "N", "N", "N", "N", "N", "Al", "Al", "Al", "Al", "Al", "Al", "Al", "Al", "Al", "N", "N", "N", "N", "N", "N", "N", "N", "N", "Al", "Al", "Al", "Al", "Al", "Al", "Al", "Al", "Al", "N", "N", "N", "N", "N", "N", "N", "N", "N", "Al", "Al", "Al", "Al", "Al", "Al", "Al", "Al", "Al", "N", "N", "N", "N", "N", "N", "N", "N", "N", "Al", "Al", "Al", "Al", "Al", "Al", "Al", "Al", "Al", "N", "N", "N", "N", "N", "N", "N", "N", "N", "Al", "Al", "Al", "Al", "Al", "Al", "Al", "Al", "Al", "N", "N", "N", "N", "N", "N", "N", "N", "N", "Al", "Al", "Al", "Al", "Al", "Al", "Al", "Al", "Al", "Ni", "Ni", "Ni", "Ni", "Ni", "Ni", "Ni", "Ni", "Ni", "Ni", "Ni", "Ni", "Ni", "W", "W", "W", "W", "Ni", "Ni", "Ni", "Ni", "Ni", "Ni", "Ni", "Ni", "Ni", "Ni", "Ni", "Ni", "Ni", "Ni", "Ni", "Ni", "W", "W", "W", "W", "Ni", "Ni", "Ni", "Ni", "Ni", "Ni", "Ni", "Ni", "Ni", "Ni", "Ni", "Ni", "Ni", "Ni", "Ni", "Ni", "W", "W", "W", "W", "Ni", "Ni", "Ni", "Ni"], "cartesian_positions_angstrom": [[-8.813, 0.535, -14.312], [-9.663, 4.482, -14.297], [-4.226, 0.582, -14.163], [-5.157, 4.411, -13.968], [-7.414, 5.519, -13.681], [-1.942, 1.382, -13.602], [-6.5, 1.502, -13.619], [-2.377, 5.568, -13.761], [-4.64, 6.643, -13.342], [-9.497, 6.716, -13.176], [-9.093, 2.474, -13.065], [-2.362, 7.64, -12.478], [-7.183, 7.616, -12.44], [-1.892, 3.369, -12.327], [-7.034, 3.384, -12.288], [-4.549, 2.581, -12.25], [-9.202, 4.759, -12.001], [-3.31, 0.345, -11.901], [-3.558, 5.124, -11.861], [-7.932, 0.677, -11.808], [-5.968, 5.455, -11.815], [-1.607, 8.057, -10.464], [-7.761, 8.022, -10.41], [-1.604, 2.776, -10.339], [-7.678, 2.696, -10.361], [-4.65, 2.688, -10.241], [-9.311, 5.31, -10.161], [-3.125, 5.376, -10.052], [-3.107, 0.05, -10.058], [-6.201, 5.37, -9.968], [-9.347, 1.846, -9.826], [-9.328, 7.106, -9.765], [-6.153, 1.757, -9.722], [-3.113, 1.846, -9.652], [-3.139, 7.172, -9.629], [-1.558, 4.518, -9.595], [-6.197, 7.177, -9.612], [-7.764, 4.481, -9.596], [-4.659, 4.439, -9.569], [-9.319, 1.794, -7.882], [-9.324, 7.182, -7.839], [-6.212, 1.773, -7.807], [-3.095, 1.822, -7.743], [-3.092, 7.182, -7.739], [-1.548, 4.479, -7.713], [-6.229, 7.19, -7.719], [-7.775, 4.459, -7.714], [-4.658, 4.461, -7.678], [-9.309, 0.014, -7.2], [-7.769, 2.666, -7.192], [-1.537, 2.688, -7.168], [-9.318, 5.388, -7.171], [-6.229, -0.001, -7.17], [-3.104, 0.019, -7.175], [-6.216, 5.376, -7.163], [-4.663, 2.674, -7.146], [-3.105, 5.377, -7.15], [-7.776, 8.07, -5.274], [-7.768, 2.677, -5.287], [-9.318, 5.392, -5.272], [-4.657, 8.07, -5.271], [-4.665, 2.676, -5.254], [-6.215, 5.381, -5.26], [0.008, 0.009, -5.294], [-1.54, 2.684, -5.271], [-3.103, 5.382, -5.255], [-9.321, 7.176, -4.675], [-9.314, 1.79, -4.673], [-1.55, 4.484, -4.682], [-6.214, 7.174, -4.685], [-6.218, 1.788, -4.674], [-7.766, 4.481, -4.689], [-3.103, 7.177, -4.685], [-3.102, 1.79, -4.678], [-4.661, 4.481, -4.682], [-9.318, 7.173, -2.781], [-9.318, 1.793, -2.781], [-1.553, 4.483, -2.781], [-6.212, 7.173, -2.781], [-6.212, 1.793, -2.781], [-7.765, 4.483, -2.781], [-3.106, 7.173, -2.781], [-3.106, 1.793, -2.781], [-4.659, 4.483, -2.781], [-7.765, 8.069, -2.193], [-7.765, 2.69, -2.193], [-9.318, 5.38, -2.193], [-4.659, 8.069, -2.193], [-4.659, 2.69, -2.193], [-6.212, 5.38, -2.193], [0.0, 0.0, -2.193], [-1.553, 2.69, -2.193], [-3.106, 5.38, -2.193], [-7.765, 8.069, -0.294], [-7.765, 2.69, -0.294], [-9.318, 5.38, -0.294], [-4.659, 8.069, -0.294], [-4.659, 2.69, -0.294], [-6.212, 5.38, -0.294], [0.0, 0.0, -0.294], [-1.553, 2.69, -0.294], [-3.106, 5.38, -0.294], [-9.318, 7.173, 0.294], [-9.318, 1.793, 0.294], [-1.553, 4.483, 0.294], [-6.212, 7.173, 0.294], [-6.212, 1.793, 0.294], [-7.765, 4.483, 0.294], [-3.106, 7.173, 0.294], [-3.106, 1.793, 0.294], [-4.659, 4.483, 0.294], [-9.318, 7.173, 2.193], [-9.318, 1.793, 2.193], [-1.553, 4.483, 2.193], [-6.212, 7.173, 2.193], [-6.212, 1.793, 2.193], [-7.765, 4.483, 2.193], [-3.106, 7.173, 2.193], [-3.106, 1.793, 2.193], [-4.659, 4.483, 2.193], [-7.765, 8.069, 2.781], [-7.765, 2.69, 2.781], [-9.318, 5.38, 2.781], [-4.659, 8.069, 2.781], [-4.659, 2.69, 2.781], [-6.212, 5.38, 2.781], [0.0, 0.0, 2.781], [-1.553, 2.69, 2.781], [-3.106, 5.38, 2.781], [-7.765, 8.073, 4.686], [-7.765, 2.694, 4.678], [-9.314, 5.381, 4.683], [-4.66, 8.069, 4.678], [-4.662, 2.692, 4.679], [-6.215, 5.38, 4.684], [0.002, 0.003, 4.681], [-1.548, 2.689, 4.675], [-3.107, 5.379, 4.678], [-9.318, 7.174, 5.274], [-9.312, 1.798, 5.274], [-1.551, 4.482, 5.263], [-6.212, 7.172, 5.273], [-6.217, 1.801, 5.274], [-7.764, 4.481, 5.283], [-3.104, 7.173, 5.264], [-3.104, 1.797, 5.259], [-4.662, 4.484, 5.273], [-3.101, 1.8, 7.148], [-1.55, 4.482, 7.153], [-3.101, 7.173, 7.161], [-9.32, 7.176, 7.179], [-4.664, 4.481, 7.174], [-6.211, 7.173, 7.178], [-9.308, 1.802, 7.176], [-6.223, 1.808, 7.178], [-7.764, 4.479, 7.193], [-6.213, 0.014, 7.747], [-3.094, 0.014, 7.739], [-3.101, 5.374, 7.744], [-0.006, 0.012, 7.756], [-9.326, 5.376, 7.763], [-4.652, 2.682, 7.755], [-1.551, 2.694, 7.757], [-6.211, 5.377, 7.781], [-7.77, 2.693, 7.811], [-3.1, 5.363, 9.629], [-6.217, 0.039, 9.646], [-3.081, 0.032, 9.628], [-1.55, 2.693, 9.642], [-0.022, 0.02, 9.663], [-9.351, 5.387, 9.658], [-4.642, 2.647, 9.653], [-6.216, 5.378, 9.68], [-7.783, 2.695, 9.758], [-6.191, 7.255, 10.22], [-9.341, 7.2, 10.216], [-3.106, 7.144, 10.263], [-4.597, 4.424, 10.294], [-7.832, 4.523, 10.344], [-1.566, 4.469, 10.337], [-6.182, 1.798, 10.318], [-3.066, 1.794, 10.322], [-9.4, 1.782, 10.375], [-6.12, 5.528, 11.754], [-7.775, 2.568, 11.991], [-8.379, 6.58, 12.263], [-3.161, 3.104, 12.405], [-10.75, 7.574, 12.529], [-4.129, 7.066, 12.419], [-2.598, 5.295, 12.538], [-5.516, 3.409, 12.617], [-0.736, 3.592, 12.602], [-1.913, 1.1, 12.768], [-6.311, 7.668, 12.782], [-6.864, 0.644, 13.203], [-7.708, 4.548, 13.29], [-4.402, 1.655, 13.853], [-9.096, 1.64, 13.813], [-9.95, 5.646, 13.875], [-5.34, 5.593, 13.96], [-2.897, 6.688, 14.479], [-6.765, 2.665, 14.477], [-2.041, 2.709, 14.52], [-7.595, 6.664, 14.557], [-9.803, 7.748, 15.084], [-5.108, 7.751, 15.043], [-9.06, 3.705, 15.11], [-4.221, 3.767, 14.999], [-6.827, 4.706, 15.723], [-2.043, 4.762, 15.726], [-5.912, 0.694, 15.636], [-1.25, 0.7, 15.642], [-9.056, 5.763, 16.34], [-4.359, 5.752, 16.328], [-8.23, 1.737, 16.275], [-3.532, 1.752, 16.249], [-1.985, 6.831, 16.93], [-6.633, 6.82, 16.9], [-1.193, 2.773, 16.912], [-5.782, 2.817, 16.821], [-8.952, 7.854, 17.504], [-4.258, 7.871, 17.492], [-8.209, 3.809, 17.514], [-3.481, 3.828, 17.514], [-0.347, 0.826, 18.137], [-4.954, 0.855, 18.05], [-1.161, 4.865, 18.171], [-5.856, 4.856, 18.148], [-8.182, 5.881, 18.748], [-3.51, 5.881, 18.762], [-7.236, 1.883, 18.581], [-2.636, 1.872, 18.715], [-10.495, 6.884, 19.439], [-5.725, 6.929, 19.31], [-9.656, 2.894, 19.353], [-4.965, 2.903, 19.274], [-3.383, 7.971, 19.951], [-7.94, 8.008, 19.835], [-2.647, 3.97, 19.958], [-7.378, 3.909, 19.897], [-8.586, 0.987, 20.388], [-4.047, 0.989, 20.482], [-9.726, 4.906, 20.706], [-5.003, 4.909, 20.582]]}}, {"contact_face": "(101)", "contact_strains_percent": [6.2, -6.8], "area_angstrom2": 75.2, "formula": "Al81N81Ni68W16", "electron_barrier_eV": 2.6, "hole_barrier_eV": 3.01, "interface_energy_J_per_m2": 2.6, "rough_electron_barrier_at_the_opposite_face_eV": 2.75, "k_mesh": [4, 4, 1], "largest_force_eV_per_angstrom": 0.063, "relaxation_settled": true, "thickest_mixed_layer_angstrom": 0.0, "contact_atoms": 84, "contact_atoms_over_3.6_angstrom_from_the_semiconductors": 55, "structure_from_the_learned_potential": {"lattice_angstrom": [[-1.553, -8.069, 0.0], [9.318, 0.0, 0.0], [-0.757, 1.099, 35.743]], "species": ["Ni", "Ni", "Ni", "Ni", "Ni", "Ni", "Ni", "Ni", "Ni", "Ni", "Ni", "Ni", "Ni", "Ni", "Ni", "W", "W", "W", "Ni", "W", "Ni", "Ni", "Ni", "Ni", "N", "N", "N", "N", "N", "N", "N", "N", "N", "Al", "Al", "Al", "Al", "Al", "Al", "Al", "Al", "Al", "N", "N", "N", "N", "N", "N", "N", "N", "N", "Al", "Al", "Al", "Al", "Al", "Al", "Al", "Al", "Al", "N", "N", "N", "N", "N", "N", "N", "N", "N", "Al", "Al", "Al", "Al", "Al", "Al", "Al", "Al", "Al", "N", "N", "N", "N", "N", "N", "N", "N", "N", "Al", "Al", "Al", "Al", "Al", "Al", "Al", "Al", "Al", "N", "N", "N", "N", "N", "N", "N", "N", "N", "Al", "Al", "Al", "Al", "Al", "Al", "Al", "Al", "Al", "N", "N", "N", "N", "N", "N", "N", "N", "N", "Al", "Al", "Al", "Al", "Al", "Al", "Al", "Al", "Al", "N", "N", "N", "N", "N", "N", "N", "N", "N", "Al", "Al", "Al", "Al", "Al", "Al", "Al", "Al", "Al", "N", "N", "N", "N", "N", "N", "N", "N", "N", "Al", "Al", "Al", "Al", "Al", "Al", "Al", "Al", "Al", "N", "N", "N", "N", "N", "N", "N", "N", "N", "Al", "Al", "Al", "Al", "Al", "Al", "Al", "Al", "Al", "Ni", "Ni", "Ni", "Ni", "Ni", "Ni", "Ni", "Ni", "Ni", "Ni", "Ni", "Ni", "Ni", "Ni", "Ni", "Ni", "W", "W", "W", "W", "Ni", "Ni", "Ni", "Ni", "Ni", "Ni", "Ni", "Ni", "Ni", "Ni", "Ni", "Ni", "Ni", "Ni", "Ni", "Ni", "W", "W", "W", "W", "Ni", "Ni", "Ni", "Ni", "Ni", "Ni", "Ni", "Ni", "Ni", "Ni", "Ni", "Ni", "Ni", "Ni", "Ni", "Ni", "W", "W", "W", "W"], "cartesian_positions_angstrom": [[1.413, -2.707, -15.007], [1.278, -6.551, -14.577], [6.665, -2.385, -14.659], [5.246, -6.658, -14.944], [1.17, -0.34, -14.136], [-0.239, -4.675, -14.432], [5.067, -0.544, -14.13], [5.002, -4.291, -14.004], [8.911, -2.288, -13.714], [3.425, -6.207, -13.395], [7.478, -6.51, -13.81], [3.441, -2.472, -13.68], [1.724, -4.412, -13.123], [7.219, -4.196, -13.035], [7.408, -0.276, -13.243], [1.53, -2.154, -12.312], [0.063, -6.06, -12.398], [5.414, -2.306, -12.348], [3.014, -0.09, -12.327], [5.728, -5.93, -12.286], [-1.376, -8.17, -11.988], [4.02, -7.958, -11.85], [3.786, -4.387, -11.894], [7.671, -2.202, -11.844], [0.015, -5.43, -10.435], [4.707, -2.722, -10.404], [1.56, -2.636, -10.338], [6.168, -5.471, -10.327], [3.116, -0.01, -10.294], [4.631, -8.056, -10.07], [9.302, -0.019, -10.111], [3.143, -5.304, -10.213], [7.765, -2.721, -10.075], [3.101, -3.55, -9.655], [0.017, -3.618, -9.74], [7.761, -6.304, -9.688], [6.224, -3.654, -9.678], [4.63, -0.904, -9.655], [1.622, -6.281, -9.75], [1.564, -0.838, -9.63], [7.747, -0.892, -9.596], [4.6, -6.276, -9.572], [3.105, -3.554, -7.786], [0.033, -3.608, -7.832], [7.77, -6.252, -7.799], [6.188, -3.617, -7.792], [1.559, -6.278, -7.83], [4.64, -0.923, -7.766], [1.562, -0.894, -7.755], [7.762, -0.896, -7.714], [4.656, -6.268, -7.712], [7.77, -2.71, -7.205], [3.093, -5.364, -7.176], [7.764, -8.059, -7.17], [1.548, -2.682, -7.164], [4.661, -2.698, -7.148], [0.016, -5.383, -7.187], [3.109, 0.006, -7.166], [6.216, -5.386, -7.143], [6.199, -0.012, -7.156], [0.004, -5.383, -5.292], [3.099, -5.373, -5.285], [1.551, -2.692, -5.278], [0.004, 0.006, -5.278], [6.216, -5.382, -5.264], [4.659, -2.696, -5.268], [1.554, -8.064, -5.278], [7.768, -2.706, -5.298], [4.651, -8.075, -5.267], [7.769, -6.277, -4.672], [1.554, -6.274, -4.673], [-0.001, -3.591, -4.678], [7.766, -0.904, -4.689], [4.654, -6.279, -4.678], [3.102, -3.587, -4.67], [1.552, -0.894, -4.677], [6.217, -3.589, -4.672], [4.656, -0.898, -4.671], [7.765, -6.276, -2.781], [1.553, -6.276, -2.781], [0.0, -3.586, -2.781], [7.765, -0.897, -2.781], [4.659, -6.276, -2.781], [3.106, -3.586, -2.781], [1.553, -0.897, -2.781], [6.212, -3.586, -2.781], [4.659, -0.897, -2.781], [0.0, -5.38, -2.193], [3.106, -5.38, -2.193], [1.553, -2.69, -2.193], [0.0, 0.0, -2.193], [6.212, -5.38, -2.193], [4.659, -2.69, -2.193], [1.553, -8.069, -2.193], [7.765, -2.69, -2.193], [4.659, -8.069, -2.193], [0.0, -5.38, -0.294], [3.106, -5.38, -0.294], [1.553, -2.69, -0.294], [0.0, 0.0, -0.294], [6.212, -5.38, -0.294], [4.659, -2.69, -0.294], [1.553, -8.069, -0.294], [7.765, -2.69, -0.294], [4.659, -8.069, -0.294], [7.765, -6.276, 0.294], [1.553, -6.276, 0.294], [0.0, -3.586, 0.294], [7.765, -0.897, 0.294], [4.659, -6.276, 0.294], [3.106, -3.586, 0.294], [1.553, -0.897, 0.294], [6.212, -3.586, 0.294], [4.659, -0.897, 0.294], [7.765, -6.276, 2.193], [1.553, -6.276, 2.193], [0.0, -3.586, 2.193], [7.765, -0.897, 2.193], [4.659, -6.276, 2.193], [3.106, -3.586, 2.193], [1.553, -0.897, 2.193], [6.212, -3.586, 2.193], [4.659, -0.897, 2.193], [0.0, -5.38, 2.781], [3.106, -5.38, 2.781], [1.553, -2.69, 2.781], [0.0, 0.0, 2.781], [6.212, -5.38, 2.781], [4.659, -2.69, 2.781], [1.553, -8.069, 2.781], [7.765, -2.69, 2.781], [4.659, -8.069, 2.781], [0.003, -5.378, 4.694], [3.105, -5.381, 4.687], [1.55, -2.685, 4.688], [-0.0, 0.003, 4.688], [6.213, -5.379, 4.695], [4.658, -2.688, 4.692], [1.552, -8.07, 4.681], [7.766, -2.692, 4.698], [4.658, -8.074, 4.688], [7.769, -6.276, 5.264], [1.555, -6.284, 5.263], [0.005, -3.585, 5.269], [7.766, -0.894, 5.26], [4.658, -6.281, 5.258], [3.101, -3.586, 5.253], [1.556, -0.89, 5.263], [6.207, -3.585, 5.263], [4.652, -0.892, 5.267], [3.095, -3.59, 7.158], [1.557, -6.29, 7.174], [1.561, -0.882, 7.171], [7.768, -0.894, 7.173], [4.642, -0.888, 7.185], [4.661, -6.286, 7.172], [7.776, -6.272, 7.186], [6.2, -3.585, 7.197], [0.013, -3.578, 7.204], [7.763, -2.681, 7.716], [4.624, -2.68, 7.722], [3.104, -5.382, 7.723], [6.211, -5.395, 7.72], [6.208, -0.014, 7.743], [-1.544, -8.073, 7.747], [0.024, -5.386, 7.736], [1.577, -2.657, 7.747], [1.541, -8.065, 7.793], [7.757, -2.684, 9.644], [4.58, -2.675, 9.644], [3.114, -5.387, 9.625], [-1.548, -8.072, 9.666], [6.216, -5.406, 9.651], [6.207, -0.03, 9.666], [0.052, -5.379, 9.66], [1.592, -2.616, 9.677], [1.526, -8.065, 9.754], [6.129, -3.579, 10.103], [0.055, -3.542, 10.105], [4.635, -6.301, 10.228], [7.792, -0.879, 10.307], [4.617, -0.898, 10.307], [7.801, -6.272, 10.225], [1.628, -6.29, 10.345], [3.06, -3.617, 10.317], [1.515, -0.852, 10.434], [7.676, -3.033, 11.752], [6.062, -5.227, 11.917], [0.268, -5.12, 11.837], [6.152, -1.216, 12.091], [4.659, -3.148, 12.222], [0.612, -2.764, 12.514], [-1.08, -7.006, 12.483], [4.193, -6.85, 12.597], [2.76, -4.916, 12.522], [4.077, -0.782, 13.035], [8.32, -0.902, 12.945], [7.959, -4.743, 13.408], [1.219, -6.898, 13.198], [6.402, -6.69, 13.836], [2.731, -2.754, 13.618], [6.546, -2.882, 13.754], [1.242, -0.808, 13.901], [4.846, -4.798, 14.04], [0.977, -4.602, 14.189], [6.241, -0.437, 14.371], [-0.694, -6.53, 14.902], [-0.625, -2.687, 14.691], [4.609, -2.394, 14.967], [3.132, -6.585, 14.732], [3.218, -0.442, 15.278], [2.986, -4.3, 15.603], [8.507, -0.327, 15.494], [6.964, -4.647, 15.469], [5.343, -6.496, 15.997], [6.789, -2.18, 16.149], [1.314, -6.21, 16.192], [1.531, -2.446, 15.802], [3.715, -8.358, 16.621], [5.12, -4.09, 16.764], [-0.221, -8.227, 16.692], [-0.162, -4.365, 16.484], [3.597, -2.203, 17.152], [3.404, -5.987, 17.393], [-0.387, -2.01, 17.313], [-1.765, -6.356, 17.15], [1.783, -7.929, 17.977], [1.874, -4.092, 17.771], [5.808, -8.189, 17.778], [7.244, -3.916, 17.931], [1.713, -1.78, 18.596], [0.341, -6.03, 18.384], [5.729, -2.019, 18.365], [5.573, -5.775, 18.554], [3.874, -7.705, 19.256], [4.042, -3.93, 18.95], [-1.296, -7.998, 18.937], [0.031, -3.688, 19.175], [3.867, -1.592, 19.826], [2.406, -5.831, 19.662], [-1.482, -1.809, 19.572], [-1.552, -5.613, 19.733], [2.148, -3.503, 20.425], [0.799, -7.754, 20.217], [6.16, -3.689, 20.18], [6.057, -7.472, 20.309]]}, "structure_relaxed_in_r2scan": {"lattice_angstrom": [[-1.553, -8.069, 0.0], [9.318, 0.0, 0.0], [-0.749, 1.026, 35.71]], "species": ["Ni", "Ni", "Ni", "Ni", "Ni", "Ni", "Ni", "Ni", "Ni", "Ni", "Ni", "Ni", "Ni", "Ni", "Ni", "W", "W", "W", "Ni", "W", "Ni", "Ni", "Ni", "Ni", "N", "N", "N", "N", "N", "N", "N", "N", "N", "Al", "Al", "Al", "Al", "Al", "Al", "Al", "Al", "Al", "N", "N", "N", "N", "N", "N", "N", "N", "N", "Al", "Al", "Al", "Al", "Al", "Al", "Al", "Al", "Al", "N", "N", "N", "N", "N", "N", "N", "N", "N", "Al", "Al", "Al", "Al", "Al", "Al", "Al", "Al", "Al", "N", "N", "N", "N", "N", "N", "N", "N", "N", "Al", "Al", "Al", "Al", "Al", "Al", "Al", "Al", "Al", "N", "N", "N", "N", "N", "N", "N", "N", "N", "Al", "Al", "Al", "Al", "Al", "Al", "Al", "Al", "Al", "N", "N", "N", "N", "N", "N", "N", "N", "N", "Al", "Al", "Al", "Al", "Al", "Al", "Al", "Al", "Al", "N", "N", "N", "N", "N", "N", "N", "N", "N", "Al", "Al", "Al", "Al", "Al", "Al", "Al", "Al", "Al", "N", "N", "N", "N", "N", "N", "N", "N", "N", "Al", "Al", "Al", "Al", "Al", "Al", "Al", "Al", "Al", "N", "N", "N", "N", "N", "N", "N", "N", "N", "Al", "Al", "Al", "Al", "Al", "Al", "Al", "Al", "Al", "Ni", "Ni", "Ni", "Ni", "Ni", "Ni", "Ni", "Ni", "Ni", "Ni", "Ni", "Ni", "Ni", "Ni", "Ni", "Ni", "W", "W", "W", "W", "Ni", "Ni", "Ni", "Ni", "Ni", "Ni", "Ni", "Ni", "Ni", "Ni", "Ni", "Ni", "Ni", "Ni", "Ni", "Ni", "W", "W", "W", "W", "Ni", "Ni", "Ni", "Ni", "Ni", "Ni", "Ni", "Ni", "Ni", "Ni", "Ni", "Ni", "Ni", "Ni", "Ni", "Ni", "W", "W", "W", "W"], "cartesian_positions_angstrom": [[1.439, -2.695, -14.979], [1.334, -6.531, -14.509], [6.69, -2.363, -14.606], [5.288, -6.64, -14.919], [1.208, -0.318, -14.114], [-0.188, -4.654, -14.367], [5.09, -0.54, -14.093], [5.02, -4.268, -13.991], [8.938, -2.26, -13.671], [3.486, -6.205, -13.376], [7.518, -6.515, -13.778], [3.471, -2.48, -13.675], [1.793, -4.413, -13.101], [7.238, -4.182, -13.01], [7.407, -0.242, -13.216], [1.572, -2.137, -12.294], [0.087, -6.041, -12.378], [5.397, -2.311, -12.332], [3.025, -0.114, -12.308], [5.763, -5.91, -12.292], [-1.393, -8.203, -11.982], [4.046, -7.941, -11.832], [3.824, -4.388, -11.846], [7.649, -2.167, -11.83], [0.019, -5.436, -10.408], [4.705, -2.727, -10.384], [1.559, -2.629, -10.322], [6.171, -5.474, -10.31], [3.115, -0.01, -10.246], [4.618, -8.059, -10.036], [9.304, -0.018, -10.088], [3.138, -5.302, -10.163], [7.767, -2.71, -10.062], [3.091, -3.541, -9.645], [0.022, -3.616, -9.746], [7.764, -6.302, -9.69], [6.229, -3.657, -9.688], [4.625, -0.913, -9.653], [1.619, -6.285, -9.732], [1.561, -0.836, -9.63], [7.746, -0.883, -9.589], [4.606, -6.273, -9.572], [3.104, -3.55, -7.762], [0.032, -3.607, -7.815], [7.768, -6.25, -7.781], [6.189, -3.614, -7.778], [1.557, -6.279, -7.798], [4.641, -0.926, -7.745], [1.558, -0.895, -7.736], [7.759, -0.894, -7.695], [4.658, -6.267, -7.696], [7.771, -2.709, -7.214], [3.094, -5.363, -7.18], [7.764, -8.058, -7.176], [1.545, -2.681, -7.162], [4.663, -2.698, -7.147], [0.014, -5.382, -7.184], [3.107, 0.002, -7.168], [6.216, -5.383, -7.145], [6.197, -0.01, -7.161], [0.003, -5.38, -5.281], [3.098, -5.371, -5.275], [1.548, -2.69, -5.267], [0.003, 0.008, -5.27], [6.217, -5.382, -5.256], [4.661, -2.696, -5.258], [1.554, -8.064, -5.268], [7.768, -2.703, -5.292], [4.649, -8.073, -5.259], [7.769, -6.276, -4.677], [1.553, -6.274, -4.68], [-0.003, -3.589, -4.682], [7.764, -0.901, -4.697], [4.654, -6.277, -4.685], [3.102, -3.586, -4.676], [1.552, -0.892, -4.683], [6.219, -3.588, -4.677], [4.656, -0.898, -4.676], [7.765, -6.276, -2.781], [1.553, -6.276, -2.781], [0.0, -3.586, -2.781], [7.765, -0.897, -2.781], [4.659, -6.276, -2.781], [3.106, -3.586, -2.781], [1.553, -0.897, -2.781], [6.212, -3.586, -2.781], [4.659, -0.897, -2.781], [0.0, -5.38, -2.193], [3.106, -5.38, -2.193], [1.553, -2.69, -2.193], [0.0, 0.0, -2.193], [6.212, -5.38, -2.193], [4.659, -2.69, -2.193], [1.553, -8.069, -2.193], [7.765, -2.69, -2.193], [4.659, -8.069, -2.193], [0.0, -5.38, -0.294], [3.106, -5.38, -0.294], [1.553, -2.69, -0.294], [0.0, 0.0, -0.294], [6.212, -5.38, -0.294], [4.659, -2.69, -0.294], [1.553, -8.069, -0.294], [7.765, -2.69, -0.294], [4.659, -8.069, -0.294], [7.765, -6.276, 0.294], [1.553, -6.276, 0.294], [0.0, -3.586, 0.294], [7.765, -0.897, 0.294], [4.659, -6.276, 0.294], [3.106, -3.586, 0.294], [1.553, -0.897, 0.294], [6.212, -3.586, 0.294], [4.659, -0.897, 0.294], [7.765, -6.276, 2.193], [1.553, -6.276, 2.193], [0.0, -3.586, 2.193], [7.765, -0.897, 2.193], [4.659, -6.276, 2.193], [3.106, -3.586, 2.193], [1.553, -0.897, 2.193], [6.212, -3.586, 2.193], [4.659, -0.897, 2.193], [0.0, -5.38, 2.781], [3.106, -5.38, 2.781], [1.553, -2.69, 2.781], [0.0, 0.0, 2.781], [6.212, -5.38, 2.781], [4.659, -2.69, 2.781], [1.553, -8.069, 2.781], [7.765, -2.69, 2.781], [4.659, -8.069, 2.781], [-0.0, -5.375, 4.686], [3.102, -5.38, 4.68], [1.547, -2.683, 4.68], [-0.002, 0.004, 4.681], [6.211, -5.377, 4.684], [4.655, -2.687, 4.683], [1.548, -8.068, 4.674], [7.762, -2.692, 4.688], [4.654, -8.071, 4.68], [7.765, -6.274, 5.272], [1.55, -6.282, 5.271], [0.003, -3.582, 5.278], [7.764, -0.893, 5.266], [4.656, -6.277, 5.264], [3.097, -3.584, 5.26], [1.553, -0.889, 5.275], [6.205, -3.585, 5.273], [4.648, -0.891, 5.272], [3.088, -3.585, 7.152], [1.55, -6.289, 7.17], [1.554, -0.88, 7.174], [7.763, -0.894, 7.163], [4.638, -0.887, 7.172], [4.657, -6.28, 7.161], [7.768, -6.271, 7.177], [6.195, -3.584, 7.188], [0.008, -3.575, 7.193], [7.758, -2.681, 7.742], [4.62, -2.678, 7.742], [3.099, -5.378, 7.737], [6.206, -5.392, 7.749], [6.202, -0.008, 7.751], [-1.554, -8.07, 7.771], [0.014, -5.382, 7.756], [1.57, -2.657, 7.775], [1.54, -8.066, 7.817], [7.756, -2.685, 9.644], [4.577, -2.669, 9.636], [3.107, -5.384, 9.614], [-1.564, -8.063, 9.669], [6.211, -5.399, 9.658], [6.2, -0.016, 9.642], [0.035, -5.374, 9.654], [1.592, -2.619, 9.685], [1.53, -8.064, 9.756], [6.121, -3.568, 10.148], [0.05, -3.544, 10.156], [4.622, -6.297, 10.257], [7.77, -0.877, 10.315], [4.633, -0.895, 10.336], [7.796, -6.261, 10.274], [1.617, -6.278, 10.34], [3.07, -3.625, 10.348], [1.506, -0.844, 10.438], [7.662, -3.035, 11.803], [6.021, -5.204, 11.97], [0.375, -5.102, 11.921], [6.168, -1.237, 12.142], [4.652, -3.135, 12.298], [0.612, -2.727, 12.533], [-1.021, -6.98, 12.517], [4.239, -6.844, 12.619], [2.816, -4.914, 12.571], [4.113, -0.782, 13.08], [8.352, -0.889, 12.925], [7.963, -4.755, 13.408], [1.247, -6.916, 13.258], [6.434, -6.718, 13.853], [2.711, -2.744, 13.666], [6.57, -2.908, 13.817], [1.237, -0.776, 13.974], [4.884, -4.816, 14.106], [0.99, -4.594, 14.23], [6.277, -0.454, 14.394], [-0.674, -6.518, 14.933], [-0.58, -2.684, 14.721], [4.629, -2.392, 14.988], [3.186, -6.61, 14.768], [3.238, -0.458, 15.32], [3.006, -4.312, 15.616], [8.534, -0.328, 15.518], [7.001, -4.664, 15.497], [5.385, -6.541, 16.013], [6.803, -2.202, 16.18], [1.346, -6.226, 16.186], [1.588, -2.44, 15.848], [3.743, -8.414, 16.642], [5.146, -4.122, 16.796], [-0.212, -8.224, 16.723], [-0.13, -4.397, 16.512], [3.646, -2.233, 17.198], [3.448, -6.037, 17.394], [-0.367, -2.04, 17.324], [-1.758, -6.362, 17.192], [1.814, -7.948, 17.985], [1.925, -4.14, 17.784], [5.843, -8.216, 17.794], [7.274, -3.927, 17.957], [1.733, -1.821, 18.587], [0.368, -6.069, 18.387], [5.768, -2.047, 18.408], [5.598, -5.811, 18.572], [3.915, -7.759, 19.256], [4.089, -3.975, 18.981], [-1.271, -8.042, 18.952], [0.065, -3.743, 19.171], [3.883, -1.626, 19.834], [2.441, -5.9, 19.666], [-1.452, -1.872, 19.584], [-1.516, -5.659, 19.741], [2.178, -3.566, 20.408], [0.824, -7.794, 20.223], [6.205, -3.744, 20.203], [6.093, -7.526, 20.32]]}}], "run_times": ["structure search with the learned potential PET-MAD, 2 runs (244 to 246 atoms): 1,174 to 1,350 s each on 16 vCPUs (AMD EPYC, Intel Xeon).", "r²SCAN relaxation in our DFT code, 2 runs (244 to 246 atoms): 354 to 465 s each on 16 vCPUs (AMD EPYC).", "r²SCAN single point in our DFT code (244 atoms): 2,739 s on 16 vCPUs (AMD EPYC).", "r²SCAN single point in our DFT code (246 atoms): 331 s on 16 vCPUs (AMD EPYC)."]}